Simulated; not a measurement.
{"formula": "Hf3TiRh4", "space_group": "P4/mmm", "property": "orbital make-up of the electronic states", "method": {"name": "r²SCAN, with Löwdin's projections of the states", "program": "our DFT code", "known_error": "In our tests on 61 crystals, our DFT code and VASP agreed within 0.05 eV on a centre and 1 point on a share nine times in ten, but another choice of orbitals often changes a share by 10 to 60% of itself, and typically moves a centre by 0.1 eV, or by 0.3 for an early metal's d and 0.7 for a metal's p."}, "notes": ["Our DFT code projects the states on free atoms' orbitals, made orthogonal by Löwdin's method, and our own script averages over energy, so counts and shares are approximate.", "A shell's centre is the mean energy of the middle 80% of its filled states, over all its element's atoms, and its marks are the means around their 10% and 90% points. Its count includes its share of the bonds, so a formally empty shell has one too.", "Energies are from the Fermi level, and states are counted down to −12 eV, or −17 for Hf 5d and Ti 3d. A shell may have gaps between its marks, so its centre is a mean and needn't be a level. Weight in a distant band can pull a mark far out, and the centre too.", "Densities of states are of both spins, and are converged to about 5%, except beside narrow peaks and in dips. Those at the Fermi level are averaged over about 0.1 eV, so beside a steep edge they take in its tail.", "The rest of the states lies in shells that aren't named, such as most elements' outer s, or in no orbital, as between the atoms. Most metals' empty p shells aren't projected on, so their neighbours' counts and shares take in part of that weight.", "These states are calculated without spin–orbit coupling, which would split Hf 5d."], "values": {"filled_shells": {"Hf 5d": {"electrons_per_atom": 2.9, "centre_eV": -3.29, "lower_mark_eV": -5.2, "upper_mark_eV": -0.5}, "Ti 3d": {"electrons_per_atom": 2.7, "centre_eV": -2.77, "lower_mark_eV": -4.9, "upper_mark_eV": -0.3}, "Rh 4d": {"electrons_per_atom": 8.3, "centre_eV": -3.49, "lower_mark_eV": -4.9, "upper_mark_eV": -1.8}}, "states_at_the_fermi_level_per_eV_per_atom": 0.89, "mean_states_per_eV_per_atom_in_ranges_from_the_fermi_level": {"−1.5 to 0 eV": 0.45, "−0.3 to 0 eV": 0.79, "0 to 0.3 eV": 1.09, "0 to 1.5 eV": 1.3}, "shares_at_the_fermi_level_percent": {"Rh 4d": 38, "Hf 5d": 33, "Ti 3d": 17, "the rest": 11}, "states_at_the_fermi_level_per_eV_per_atom_of_its_element": {"Hf 5d": 0.79, "Ti 3d": 1.24, "Rh 4d": 0.68}}, "structure": {"cell": {"a": 3.154, "c": 13.331}, "sites": [["Hf", "1a", 0, 0, 0], ["Hf", "2g", 0, 0, 0.2584], ["Ti", "1b", 0, 0, 0.5], ["Rh", "2h", 0.5, 0.5, 0.1323], ["Rh", "2h", 0.5, 0.5, 0.3876]], "relaxed_in": "r²SCAN", "starting_structure": "a calculated one from the Alexandria database"}, "ground_state": {"method": "r²SCAN", "program": "our DFT code", "energy_above_hull_meV_per_atom": 82, "magnetic_order": "none"}, "notes_on_the_results": {"notes": ["Within 1.5 eV of the Fermi level the density of states, per eV and atom and averaged over about 0.1 eV, is highest (1.52) at +0.85 eV. Within 1.5 eV of the Fermi level it is lowest (0.22) at −1.15 eV."]}, "run_times": {"this_property": ["Our DFT code, r²SCAN single point with density of states (8 atoms, 363 k-points, 2,205-point k-mesh for the density of states): 10 s on 16 vCPUs (AMD EPYC)."]}}